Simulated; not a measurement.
{"material": "amorphous SiO₂/largely crystalline HfO₂ with an oxide layer of 50% Ac and 50% Hg", "family": "dipole layers between amorphous silica and largely crystalline hafnia", "design": {"dopant": "Hg", "codopant": "Ac", "share": 50}, "added_cations_1e14_per_cm2": {"Ac": 3.63, "Hg": 3.63}, "method": "Learned potentials made this structure. NEP89 quenched the two films, and PET-MAD relaxed them, and then, with every mass set to 25 u, melted the middle of the stack at 5000 K, held it at 3200 K for 4.5 ps, cooled it to 1400 K in 9 ps and then to 100 K, and relaxed it. r²SCAN at 500 eV (PAW, Γ point, dipole correction) then relaxed it for up to 12 steps, towards 0.12 eV/Å. Atoms tagged 0 stayed where the potentials put them, and those tagged 2 moved as one body. The undoped stacks' and crystalline oxides' values were calculated beforehand in the DFT code, with the same PAW files. A threshold shift is the vacuum step of a blank, which is the same stack with a layer of HfO₂, less this stack's.", "check_against_measurements": "This method missed its check: for six elements, differences between mean shifts were 0.32 V off, where 0.25 was allowed and predicting no change gives 0.44. That supports a large change's direction, and not its size. The other quantities are unchecked. No measured shift was compared for Ac. No measured shift was compared for Hg.", "limits": "There is no silicon channel, gate metal or fixed charge, and the layer was put at the interface by hand. The potentials have no explicit long-range electrostatics. PET-MAD's energies favour large dipoles more than r²SCAN's do, so it probably exaggerates differences between layers. The slab's free faces can set its gap. The melt's height is fixed by an assumed volume for each oxide, which the added thickness mostly repeats.", "note": "This is one small glass. Its step scatters from glass to glass by 0.6 to 1.2 V, depending on the layer, so only the mean of many is a prediction. A state's shares are as the DFT code divides it among the atoms, and another division would give other shares.", "zero_of_the_shifts": "The blank only adds HfO₂ to HfO₂, which should shift nothing, yet its vacuum step lies 0.26 ± 0.05 V from that of the stack with no layer, for an unknown cause. So the zero of these shifts is unsure by about that much, and those from the blank were mostly more negative than the measured ones.", "r2SCAN": {"vacuum_step_hafnia_less_silica_eV": 0.558, "slab_gap_eV": 0.903, "highest_filled_state_shares": {"O": 0.95, "Si": 0.0, "Hf": 0.05, "Ac": 0.0, "Hg": 0.0}, "lowest_empty_state_shares": {"O": 0.49, "Si": 0.03, "Hf": 0.01, "Ac": 0.01, "Hg": 0.46}, "threshold_shift_V": -2.198, "largest_force_left_eV_per_angstrom": 0.801, "dopants": {"Ac": {"effective_coordination_number": 5.32, "oxygen_bond_angstrom": 2.517, "share_of_its_oxygens_on_Si": 0.35, "share_of_its_oxygens_on_Hf": 0.6}, "Hg": {"effective_coordination_number": 2.56, "oxygen_bond_angstrom": 2.109, "share_of_its_oxygens_on_Si": 0.62, "share_of_its_oxygens_on_Hf": 0.25}}, "Si_O_Si_bridges": 43, "oxygens_on_one_Si": 10, "O_O_bonds": 0}, "HSE06_on_that_structure": {"vacuum_step_hafnia_less_silica_eV": 0.547, "slab_gap_eV": 1.914}, "structure_from_the_learned_potentials": {"cell_angstrom": [10.5, 10.5, 29.0], "elements": "O O Si O Si O Si O O O O Si O Si O O Si O O O O O O Si O O O O Si O O O Si Si Si O O Si O O Si O Si O O Si Si O O Si O Si Si O Si Si O O O O O O O O O O O Si O O Si Si O O Hf Hf O O O Hf Hf O O O O Hf Hf O Hf O Hf Hf O O O O O O O Hf Hf O O O O O O O O O Hf Hf O O O Hf Hf O O Hf O Hf O O O O Hf O Hf Hf O Hf Hf O O O O O Hf O Hf O O O Ac Hg Ac Hg O O Ac O O Hg O O O O O O Ac Hg", "tags": "000011001110110101010000001100001000010110110011101011110100011001001010111221221112122122212111212211112111122112121222212221112221122212121221111111111111111111", "positions_angstrom": [[2.664, 7.051, 7.33], [5.564, 3.476, 7.802], [6.219, 0.589, 6.832], [2.446, 10.055, 8.742], [3.337, 9.081, 16.178], [8.305, 0.593, 14.002], [6.163, 3.412, 6.301], [1.375, 8.033, 5.298], [8.705, 1.794, 10.034], [9.203, 7.294, 14.844], [7.716, 9.903, 9.85], [8.824, 4.387, 7.119], [2.377, 6.583, 11.945], [5.551, 2.667, 11.294], [7.292, 1.156, 7.944], [1.492, 7.934, 9.845], [5.41, 6.345, 5.808], [3.931, 7.07, 9.716], [6.736, 7.254, 5.498], [1.722, 1.481, 14.578], [0.376, 8.959, 7.549], [8.032, 5.595, 7.799], [9.531, 3.603, 8.36], [0.558, 3.048, 8.382], [3.46, 4.846, 8.38], [6.916, 9.828, 6.097], [2.129, 9.217, 15.01], [6.13, 1.413, 10.392], [0.179, 8.973, 5.951], [4.008, 6.889, 5.114], [3.392, 2.081, 8.402], [5.607, 4.732, 5.484], [9.845, 2.556, 10.871], [7.649, 8.38, 6.289], [3.836, 6.4, 8.257], [9.908, 4.815, 5.979], [5.872, 1.86, 5.835], [1.141, 0.043, 15.011], [5.21, 6.528, 7.406], [10.428, 9.978, 9.821], [7.905, 4.854, 11.362], [7.77, 8.082, 7.9], [2.788, 7.613, 10.798], [9.108, 7.66, 9.914], [9.162, 8.438, 5.652], [3.307, 0.58, 7.779], [8.063, 6.809, 8.936], [9.095, 9.479, 11.975], [7.419, 5.9, 10.165], [0.934, 4.253, 5.873], [10.072, 1.591, 12.169], [4.21, 3.451, 8.666], [7.428, 0.97, 9.551], [5.001, 2.21, 12.711], [1.087, 9.227, 8.97], [9.449, 0.28, 12.965], [0.987, 2.714, 5.252], [4.521, 3.43, 10.266], [1.383, 4.032, 7.403], [1.86, 5.415, 5.24], [4.829, 0.07, 7.528], [0.73, 2.765, 9.978], [9.32, 4.063, 11.172], [2.594, 0.757, 6.324], [7.766, 3.491, 6.32], [6.758, 3.745, 11.524], [0.278, 0.039, 5.444], [2.464, 6.873, 5.71], [0.15, 10.023, 13.816], [0.528, 1.597, 7.633], [9.095, 9.236, 10.367], [1.073, 1.298, 6.103], [2.496, 3.579, 20.068], [4.237, 7.78, 15.858], [9.032, 5.516, 19.798], [2.606, 8.85, 23.466], [1.136, 8.853, 22.072], [2.602, 10.43, 19.795], [9.107, 8.861, 21.865], [2.608, 1.848, 23.465], [9.171, 8.799, 19.751], [7.265, 2.048, 18.846], [4.949, 5.462, 18.166], [1.461, 0.102, 23.886], [5.302, 8.804, 18.341], [2.608, 5.346, 23.463], [0.024, 3.6, 22.35], [2.231, 5.154, 18.189], [7.861, 5.352, 23.45], [3.906, 7.099, 23.835], [5.27, 7.101, 22.36], [3.511, 1.829, 19.753], [3.904, 0.1, 23.841], [7.536, 4.993, 18.576], [10.138, 5.608, 18.082], [3.284, 3.78, 15.562], [9.107, 1.851, 21.868], [6.623, 0.481, 16.484], [1.139, 5.349, 22.067], [5.268, 0.1, 22.362], [3.642, 5.33, 19.75], [1.428, 6.75, 16.097], [10.389, 10.424, 20.066], [10.407, 8.605, 18.134], [3.853, 8.854, 21.88], [2.528, 8.935, 17.66], [10.336, 7.077, 20.251], [5.033, 3.656, 20.168], [2.58, 7.194, 19.593], [6.383, 8.852, 22.066], [5.272, 3.6, 22.359], [1.377, 3.356, 15.195], [10.176, 3.817, 20.134], [6.385, 1.849, 22.073], [0.416, 4.703, 14.216], [0.026, 7.101, 22.348], [3.845, 8.8, 19.721], [9.158, 7.104, 23.818], [6.715, 0.099, 23.884], [7.86, 8.852, 23.451], [9.111, 5.353, 21.865], [6.304, 7.008, 18.442], [1.46, 3.601, 23.886], [9.156, 0.104, 23.828], [3.857, 1.848, 21.879], [7.903, 9.675, 18.517], [1.078, 10.4, 18.413], [7.289, 7.123, 16.758], [7.862, 1.85, 23.456], [0.022, 0.104, 22.353], [3.905, 3.596, 23.835], [6.137, 3.533, 18.278], [0.948, 3.676, 18.614], [6.385, 5.352, 22.065], [6.716, 3.604, 23.881], [1.463, 7.098, 23.881], [5.015, 7.04, 20.273], [9.155, 3.602, 23.821], [1.209, 6.994, 18.005], [3.857, 5.347, 21.879], [6.305, 0.386, 18.431], [1.139, 1.852, 22.07], [6.717, 7.103, 23.879], [5.079, 0.175, 20.204], [8.632, 5.225, 16.035], [7.177, 7.292, 13.316], [8.224, 9.376, 15.858], [4.753, 9.058, 12.774], [0.366, 0.12, 16.433], [0.187, 3.373, 16.731], [5.177, 1.888, 15.147], [3.998, 0.016, 16.059], [8.169, 5.638, 12.759], [3.788, 5.773, 15.823], [1.742, 1.818, 18.403], [6.335, 9.001, 14.004], [7.789, 7.229, 19.803], [3.282, 9.03, 11.454], [6.511, 3.662, 16.295], [4.692, 1.952, 18.116], [0.798, 7.051, 13.82], [4.608, 5.503, 12.964]]}, "structure_after_r2SCAN": {"cell_angstrom": [10.5, 10.5, 29.0], "elements": "O O Si O Si O Si O O O O Si O Si O O Si O O O O O O Si O O O O Si O O O Si Si Si O O Si O O Si O Si O O Si Si O O Si O Si Si O Si Si O O O O O O O O O O O Si O O Si Si O O Hf Hf O O O Hf Hf O O O O Hf Hf O Hf O Hf Hf O O O O O O O Hf Hf O O O O O O O O O Hf Hf O O O Hf Hf O O Hf O Hf O O O O Hf O Hf Hf O Hf Hf O O O O O Hf O Hf O O O Ac Hg Ac Hg O O Ac O O Hg O O O O O O Ac Hg", "tags": "000011001110110101010000001100001000010110110011101011110100011001001010111221221112122122212111212211112111122112121222212221112221122212121221111111111111111111", "positions_angstrom": [[2.664, 7.051, 7.33], [5.564, 3.476, 7.802], [6.219, 0.589, 6.832], [2.446, 10.055, 8.742], [3.549, 9.429, 15.898], [8.169, 0.832, 13.801], [6.163, 3.412, 6.301], [1.375, 8.033, 5.298], [8.653, 1.9, 10.069], [9.36, 7.398, 14.418], [7.723, 9.967, 9.899], [8.824, 4.387, 7.119], [2.643, 6.35, 11.778], [5.605, 2.804, 11.175], [7.292, 1.156, 7.944], [1.535, 7.914, 9.86], [5.41, 6.345, 5.808], [4.034, 7.147, 9.662], [6.736, 7.254, 5.498], [1.902, 1.787, 14.228], [0.376, 8.959, 7.549], [8.032, 5.595, 7.799], [9.531, 3.603, 8.36], [0.558, 3.048, 8.382], [3.46, 4.846, 8.38], [6.916, 9.828, 6.097], [2.27, 9.576, 14.776], [6.067, 1.416, 10.41], [0.179, 8.973, 5.951], [4.008, 6.889, 5.114], [3.392, 2.081, 8.402], [5.607, 4.732, 5.484], [9.844, 2.672, 10.858], [7.649, 8.38, 6.289], [3.836, 6.4, 8.257], [9.908, 4.815, 5.979], [5.872, 1.86, 5.835], [1.327, 0.427, 14.831], [5.21, 6.528, 7.406], [10.464, 10.026, 9.792], [7.946, 4.92, 11.332], [7.77, 8.082, 7.9], [2.892, 7.608, 10.741], [9.148, 7.746, 9.882], [9.162, 8.438, 5.652], [3.307, 0.58, 7.779], [8.111, 6.844, 8.926], [9.233, 9.595, 11.963], [7.458, 6.015, 10.187], [0.934, 4.253, 5.873], [10.099, 1.729, 12.133], [4.21, 3.451, 8.666], [7.416, 1.023, 9.564], [4.954, 2.834, 12.665], [1.094, 9.224, 8.972], [9.413, 0.463, 12.912], [0.987, 2.714, 5.252], [4.496, 3.531, 10.24], [1.383, 4.032, 7.403], [1.86, 5.415, 5.24], [4.829, 0.07, 7.528], [0.74, 2.816, 9.969], [9.407, 4.211, 11.18], [2.594, 0.757, 6.324], [7.766, 3.491, 6.32], [6.904, 3.731, 11.168], [0.278, 0.039, 5.444], [2.464, 6.873, 5.71], [0.106, 10.35, 13.888], [0.528, 1.597, 7.633], [9.127, 9.315, 10.374], [1.073, 1.298, 6.103], [2.94, 3.935, 19.808], [4.499, 8.182, 15.433], [9.474, 5.818, 19.599], [3.065, 9.185, 23.238], [1.594, 9.188, 21.844], [3.05, 10.754, 19.535], [9.565, 9.196, 21.637], [3.067, 2.184, 23.237], [9.613, 9.108, 19.566], [7.687, 2.35, 18.684], [5.365, 5.78, 17.894], [1.919, 0.437, 23.658], [5.695, 9.075, 18.111], [3.066, 5.682, 23.235], [0.482, 3.935, 22.122], [2.666, 5.522, 17.918], [8.319, 5.687, 23.222], [4.364, 7.434, 23.608], [5.729, 7.436, 22.132], [3.942, 2.173, 19.526], [4.362, 0.435, 23.613], [7.945, 5.28, 18.419], [10.561, 5.884, 17.886], [3.733, 4.221, 14.979], [9.566, 2.186, 21.64], [7.029, 0.601, 16.386], [1.597, 5.684, 21.839], [5.726, 0.436, 22.134], [4.077, 5.674, 19.516], [1.629, 7.101, 15.919], [10.833, 10.746, 19.847], [10.74, 8.963, 17.848], [4.311, 9.19, 21.652], [2.843, 9.244, 17.395], [10.825, 7.401, 19.97], [5.465, 3.983, 19.933], [3.016, 7.537, 19.368], [6.841, 9.187, 21.838], [5.73, 3.935, 22.132], [1.75, 3.672, 14.842], [10.648, 4.141, 19.916], [6.843, 2.184, 21.845], [0.749, 4.946, 13.854], [0.484, 7.436, 22.12], [4.287, 9.121, 19.518], [9.616, 7.439, 23.59], [7.173, 0.434, 23.656], [8.318, 9.187, 23.224], [9.569, 5.688, 21.637], [6.74, 7.291, 18.268], [1.919, 3.936, 23.658], [9.614, 0.439, 23.6], [4.315, 2.183, 21.651], [8.297, 9.962, 18.406], [1.487, 10.773, 18.221], [7.79, 7.416, 16.615], [8.32, 2.185, 23.228], [0.481, 0.439, 22.125], [4.363, 3.931, 23.608], [6.556, 3.82, 18.11], [1.397, 4.033, 18.384], [6.843, 5.687, 21.838], [7.174, 3.939, 23.653], [1.921, 7.433, 23.653], [5.462, 7.346, 20.042], [9.614, 3.937, 23.593], [1.548, 7.34, 17.895], [4.315, 5.682, 21.651], [6.741, 0.678, 18.323], [1.597, 2.187, 21.843], [7.175, 7.438, 23.651], [5.496, 0.487, 19.991], [9.053, 5.356, 15.884], [7.115, 7.289, 13.365], [8.658, 9.536, 15.84], [4.749, 9.059, 12.8], [0.688, 0.585, 16.298], [0.713, 3.753, 16.454], [5.797, 2.009, 15.034], [4.23, 0.349, 15.754], [7.875, 5.544, 12.798], [3.901, 6.216, 15.71], [2.187, 2.16, 18.185], [6.512, 9.124, 13.717], [8.252, 7.533, 19.609], [3.144, 8.956, 11.615], [6.978, 3.888, 16.141], [5.122, 2.245, 17.866], [0.973, 7.416, 13.685], [3.952, 4.822, 12.637]]}, "run_times": ["melt and quench of 2 cells with the learned potential PET-MAD, 64 runs (162 atoms): 2,187 to 12,971 s each on 4 vCPUs (AMD EPYC, Intel Xeon).", "r²SCAN relaxation, 117 runs (162 atoms): 395 to 4,771 s each on 16 vCPUs (AMD EPYC, Intel Xeon).", "HSE06 single point (162 atoms): 1,364 s on 16 vCPUs (AMD EPYC)."]}